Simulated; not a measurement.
{"material": "amorphous Ta₀.₉Al₀.₁O₂.₄ on monolayer WSe₂", "family": "amorphous insulators on monolayer channels", "design": {"channel": "WSe2", "host": "Ta", "guest": "Al", "share": 0.1, "nitrogen": 0}, "what": "band alignment of amorphous Ta₀.₉Al₀.₁O₂.₄ and monolayer WSe₂, as the mean of 16 stacks", "method": "A stack is periodic, with one perfect trigonal prismatic sheet of 12 formula units between the two faces of a film of the insulator. The film was melted and quenched alone by the learned potential PET-MAD, with every mass set to 25 u, and four hydrogens on each face, which extra anions balance (two H₂O in an oxide). Restraints kept it within 21 Å, the anions apart, and each hydrogen on an anion near its face. That potential, with D3's dispersion, laid the sheet on the film and set the stack's height. Then r²SCAN+rVV10 relaxed its atoms for up to about eight steps at Γ, and r²SCAN at one other k-point lined up the sheet and the film's middle by the potentials at their atoms. The insulator's edges are medians over 6 cells of the glass alone, which PET-MAD quenched and r²SCAN relaxed. They are from PBE0 with 1/ε∞ of exact exchange, in one snapshot of PET-MAD's zero-point and 300 K vibrations. The sheet is cut from the 2H crystal, as r²SCAN+rVV10 relaxes that. Its edges are the free sheet's in HSE06, each moved as spin–orbit coupling moves r²SCAN's. The code is our DFT code, but for the crystal, the spin–orbit shifts and the glass's ε∞, which are VASP's. The optical permittivity is from r²SCAN in VASP.", "check_against_measurements": {"summary": "This method failed its check, against 20 barriers for holes by photoemission on MoS₂ and WS₂ of one or more layers. A change of insulator was 1.31 eV off (root mean square), where 0.5 was allowed and predicting no change gives 1.28. The values were 1.0 eV off, and the worst, one each of TiO₂ and ZnO, 2.5 eV. Three changes of channel on silica were 0.95 eV off, against 0.57. Six conduction edges by internal photoemission were from 0.4 eV too low to 1.4 eV too high. These figures are from before hydrogen was tethered to the anions in the melt. The channel's gap, which the barrier for electrons subtracts, is unchecked, as are the density, the permittivity and the bonds.", "properties": {}}, "caveats": ["The barriers rest on the dipoles of the film's faces, which the potential and the assumed amount of hydrogen set, and the standard errors leave that out. The potential feels no long-range field, and nothing keeps a film unpolarised. So a stack's barriers are for the film's middle, between faces whose own can differ by 2 eV. An insulator that is grown on a sheet may meet it quite differently, and its screening of the sheet's gap isn't included.", "A stack has a gap if r²SCAN gives it over 0.3 eV at its one k-point. The others are averaged in, and the mean is unsound if they are the majority.", "By our own rule, a cell is partly crystallised if its cations' strongest Bragg peak is over half a perfect crystal's. Glassy ones have 0.15 to 0.4 of it, and some lie between.", "The hybrid's gaps of these glasses can miss those of real films by about 2 eV either way. Silica's is 9.9 eV against a measured 8.9 (Afanas'ev and Stesmans, 2000).", "The quick quench leaves defects in some films, such as molecules of water, or silicon with under four anions."], "percent_of_stacks_with_a_gap": 100.0, "channel_gap_ev": 1.763, "values": {"electron_barrier_ev": 0.254, "hole_barrier_ev": 3.731, "insulator_gap_ev": 5.748, "density_g_cm3": 6.533, "optical_permittivity": 3.785}, "standard_errors_of_sampling": {"electron_barrier_ev": 0.122, "hole_barrier_ev": 0.126, "insulator_gap_ev": 0.072, "density_g_cm3": 0.04, "optical_permittivity": 0.044}, "standard_deviation_between_stacks_ev": 0.458, "with_the_glass_edges_from": {"r2scan": {"electron_barrier_ev": -0.433, "hole_barrier_ev": 2.689}, "hse06": {"electron_barrier_ev": -0.105, "hole_barrier_ev": 3.379}, "dielectric_dependent_pbe0_at_rest": {"electron_barrier_ev": 0.305, "hole_barrier_ev": 3.906}}, "partly_crystallised_but_counted_with_the_rest": {"stacks": "0 of 16", "cells_of_the_glass": "0 of 6"}, "estimate_for_four_sheets": {"how": "No such stack was calculated. Four free sheets' edges are placed by the potentials at their outermost sheet's atoms, in the monolayer's line-up. They are from a 6×6 k-mesh, which can widen the gap by about 0.1 eV.", "electron_barrier_ev": 0.37, "hole_barrier_ev": 3.788, "channel_gap_ev": 1.59}, "definitions": "The barrier for holes is the channel's valence edge less the insulator's, and that for electrons is the insulator's conduction edge less the channel's. By our own rule, the glass's valence edge passes over one filled level for every 20 anions, which in oxides usually puts it 0.2 to 0.7 eV under the highest, and with nitrogen can put it further. Its conduction edge passes over up to as many empty levels that are spread over fewer than ten atoms.", "run_times": ["r²SCAN and HSE06 on the channel in our DFT code, 2 runs (3 to 12 atoms): 24 to 45 s each on 16 vCPUs (AMD EPYC, Intel Xeon).", "melt, quench and vibrations of the glass with PET-MAD, 6 runs (102 atoms): 797 to 1,451 s each on 4 vCPUs (AMD EPYC, Intel Xeon).", "r²SCAN relaxation of the glass in our DFT code, 6 runs (102 atoms): 92 to 294 s each on 16 vCPUs (AMD EPYC).", "levels of the glass in our DFT code, once with HSE06 and twice with dielectric-dependent PBE0, 6 runs (102 atoms): 207 to 438 s each on 16 vCPUs (AMD EPYC, Intel Xeon).", "melt and quench of the film with PET-MAD, 16 runs (128 atoms): 969 to 3,145 s each on 4 vCPUs (AMD EPYC, Intel Xeon).", "relaxation of the sheet on the film with PET-MAD and D3, 16 runs (164 atoms): 273 to 1,157 s each on 4 vCPUs (AMD EPYC, Intel Xeon).", "r²SCAN+rVV10 relaxation of the stack in our DFT code, 16 runs (164 atoms): 77 to 345 s each on 16 vCPUs (AMD EPYC, Intel Xeon)."]}